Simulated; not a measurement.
{"title": "Co-reactant's ligand exchange, on hydroxylated monoclinic HfO₂(-111), with 2.3 terminal OH and 2.3 bridging OH per nm²: first MoF₆ binds at O–H and loses F as HF; and in this step H₂O replaces the grafted group's F with OH, releasing HF", "sort": "co-reactant's ligand exchange", "process": "Steps of this sort occur in a co-reactant's half-cycle of atomic layer deposition. These molecules and this surface are one of many combinations that were calculated for comparison, and need not be a working process.", "equation": "O–MoF₅* + H₂O → O–MoF₄(OH)* + HF", "notation": "A star marks what is bound to the surface. The atoms before a grafted atom count the surface's hydrogens that its ligands have taken, and it may be bonded to more.", "surface": "hydroxylated monoclinic HfO₂(-111), with 2.3 terminal OH and 2.3 bridging OH per nm², carrying the product of O–H* + MoF₆ → O–MoF₅* + HF. As first prepared, its Mo atom was bonded to two O of the face's own", "molecules": ["MoF₆, molybdenum hexafluoride", "H₂O, water", "HF, hydrogen fluoride"], "series": [{"series": "on several surfaces: first MoF₆ binds at X–H and loses F as HF; and in this step H₂O replaces the grafted group's F with OH, releasing HF", "what_changes": "the surface", "here": "hydroxylated monoclinic HfO₂(-111), with 2.3 terminal OH and 2.3 bridging OH per nm²"}, {"series": "on hydroxylated monoclinic HfO₂(-111), with 2.3 terminal OH and 2.3 bridging OH per nm²: first MF₆ binds at O–H and loses F as HF; and in this step H₂O replaces the grafted group's F with OH, releasing HF", "what_changes": "the central atom M", "here": "Mo"}], "method": {"slab": "The slab was cut from the bulk crystal, with 3 trilayers, of which the lowest is held. Water was split on it, at places that were sought with the learned potential PET-MAD and ranked in r²SCAN+rVV10. Its back has the same ending, which is held too. The cell has r²SCAN+rVV10's own lattice constants. A terminal OH can lean over to bridge two Hf at almost no change of energy, so an adsorbate can move it. On the like face of ZrO₂ every OH is bridging. For this record DFT relaxed all but the 45 held atoms of the slab's 131 (Hf₃₆MoH₁₁O₇₈F₅), in a periodic cell of 11.87 by 12.09 Å at 114° (1.31 nm²) that is 27.5 Å high.", "dft": "Plane-wave PAW DFT in our DFT code, with a cutoff of 570 eV (around which the plane waves fade out), the Γ point alone, Gaussian smearing of 0.01 eV and a dipole correction. Each gas is one molecule in a box, at the same cutoff. Structures were converged on r²SCAN+rVV10's own forces, to 0.03 eV/Å unless a doubt says otherwise, by our optimiser, in which a learned potential only chooses the next point. Each energy is then a single point with a search for lower electronic states, magnetic ones included. The values in HSE06-D3(BJ), rev-vdW-DF2, RPBE and ωB97M-V are such single points on r²SCAN+rVV10's structures, and not those methods' own minima or saddles. RPBE has no dispersion term, so can put a state that dispersion binds, as it does a large adsorbed molecule, far too high.", "search": "Paths were searched with the potential PET-MAD (PET-MAD-S 1.6, learned from r²SCAN without spin), with D3(BJ) added. From 9 choices of reacting atoms it relaxed 203 poses with the bonds half made, tried to climb from 32 of them to saddles, and drove the bonds from 20 other starts, and found 17 paths, repeats included. The choices were of these sorts: at the grafted Mo, with the molecule's hydrogen going straight to the F; at the grafted Mo, with the molecule's proton passed on by an OH bonded to two Hf; at the grafted Mo, with the molecule's proton passed on by an OH bonded to one Hf. A second learned potential made 168 further searches for saddles and relaxed 200 poses of the adsorbed gas. The path that is given began as the second potential's proposal. 7 of the lowest paths were then tried in DFT. The record gives one that runs downhill from the gas if there is one, and otherwise the lowest, preferring those without side reactions. Each saddle has a negative curvature in DFT, and was followed down on both sides. A lower path, or another reaction altogether, may exist. Any barrier between the gas and the path's start wasn't searched for in DFT.", "zero_point_terms": "They are harmonic, from the vibrations of 5 atoms at and around the reacting bonds, with all the others held. Each is for r²SCAN+rVV10's own states, and needn't suit a method whose value is between others.", "warnings": "The optimiser's points go through the program's interface for dynamics, which can warn of a trajectory's energy whenever the search jumps to an unrelated structure. A real change of electronic state at a given structure shows against its single point, and is then listed as a doubt."}, "known_errors": ["This sort of step missed our check against measurements. Against 4 measured apparent activation energies, of silanes with silica's OH and of water with Al–CH₃, with zero-point terms added, r²SCAN+rVV10 was off by 0.27 eV on average (31% of their mean size), and too low in 2. On the same structures the error was 0.26 eV (30%) in HSE06-D3(BJ), 0.28 eV (33%) in rev-vdW-DF2, 0.48 eV (56%) in RPBE. Of 5 differences over 0.3 eV between those cases, r²SCAN+rVV10 had the right sign in 3, and was off by 0.45 eV (55%) on average. One reference was measured in supercritical CO₂, and one is our slope through two measured rates. No barrier of a metal precursor, or on a nitride, was checked. As a rough test of energies, one molecule's ligand exchanges in r²SCAN+rVV10 released this share of a whole cycle's measured heat, which includes the film's condensation: 72% for Al₂O₃.", "In 97 random steps of this kind, searched with one potential, a second search with twice the tries found a path more than 0.1 eV lower, or one with no barrier, in 16, where barriers averaged 0.9 eV. Three slower ones hadn't ended, and neither search can find a mechanism that wasn't among its routes.", "On our structures, mostly of non-metals, VASP's single points repeated 133 of r²SCAN+rVV10's barriers to 0.008 eV on average (1% of their mean size), and 159 reaction energies to 0.012 eV (1%). A finer k-mesh moved such values by under 0.01 eV on average (under 1%), and by 0.17 eV at most.", "Energies are electronic ones, extrapolated to no smearing, with no zero-point, thermal or entropy terms and no spin–orbit coupling. They hold for this slab and coverage, and the slab's size wasn't varied for this case."], "doubts": ["Some of these results are doubtful; see the notes after them."], "reacting_bonds": {"site_and_mechanism": "at the grafted Mo, with the molecule's hydrogen going straight to the F", "bonds_to_form": ["H133–F127", "Mo126–O132"], "bonds_to_break": ["O132–H133"], "bonds_free_to_break_or_stay": ["Mo126–F127"]}, "outcome": "One saddle was found on the path.", "values": [{"quantity": "barrier", "definition": "The energy of the saddle less that of the adsorbed complex. The path itself starts 1.32 eV above the latter, and no barrier between those two was calculated.", "eV": {"r²SCAN+rVV10": 1.92, "HSE06-D3(BJ)": 2.0, "rev-vdW-DF2": 1.8, "RPBE": 1.8, "ωB97M-V": 1.98}, "agreement": "The slab's 4 methods with dispersion span 0.20 eV, or 10% of r²SCAN+rVV10's value.", "zero_point_term_to_add_eV": {"r²SCAN+rVV10": -0.05}}, {"quantity": "saddle's energy from the gas", "definition": "The energy of the saddle less that of the reactants apart. It's negative where the saddle lies below the gas's level.", "eV": {"r²SCAN+rVV10": 0.45, "HSE06-D3(BJ)": 0.6, "rev-vdW-DF2": 0.49, "RPBE": 0.97, "ωB97M-V": 0.62}, "agreement": "The slab's 4 methods with dispersion agree on the sign, and span 0.17 eV, or 38% of r²SCAN+rVV10's value. RPBE, without dispersion, has the same sign as r²SCAN+rVV10.", "zero_point_term_to_add_eV": {"r²SCAN+rVV10": 0.06}}, {"quantity": "reverse barrier", "definition": "The energy of the saddle less that of the path's end.", "eV": {"r²SCAN+rVV10": 0.88, "HSE06-D3(BJ)": 1.03, "rev-vdW-DF2": 0.89, "RPBE": 1.03, "ωB97M-V": 0.97}, "agreement": "The slab's 4 methods with dispersion span 0.15 eV, or 17% of r²SCAN+rVV10's value.", "zero_point_term_to_add_eV": {"r²SCAN+rVV10": -0.02}}, {"quantity": "adsorption energy", "definition": "The energy of the adsorbed complex less that of the reactants apart. It's negative where the gas binds. The value includes a change of the surface's own, in which Hf108–O123 parted. Only places near the reacting sites were searched.", "eV": {"r²SCAN+rVV10": -1.47, "HSE06-D3(BJ)": -1.4, "rev-vdW-DF2": -1.31, "RPBE": -0.83, "ωB97M-V": -1.36}, "agreement": "The slab's 4 methods with dispersion agree on the sign, and span 0.16 eV, or 11% of r²SCAN+rVV10's value. RPBE, without dispersion, has the same sign as r²SCAN+rVV10.", "zero_point_term_to_add_eV": {"r²SCAN+rVV10": 0.11}}, {"quantity": "reaction energy", "definition": "The energy of the products apart less that of the reactants apart. It's negative where the step releases energy. The surface after was relaxed from this path's end, and may not be in its lowest form.", "eV": {"r²SCAN+rVV10": 0.28, "HSE06-D3(BJ)": 0.24, "rev-vdW-DF2": 0.26, "RPBE": 0.35, "ωB97M-V": 0.26}, "agreement": "The slab's 4 methods with dispersion agree on the sign, and span 0.04 eV, or 14% of r²SCAN+rVV10's value. RPBE, without dispersion, has the same sign as r²SCAN+rVV10.", "zero_point_term_to_add_eV": {"r²SCAN+rVV10": -0.01}}, {"quantity": "reaction energy to the lowest product found", "definition": "The same equation's energy, to the lowest product of a separate search over sites and conformers, which a learned potential proposed and DFT relaxed. No path to that product was calculated. This case's series take this value. Its route or site, before it relaxed: at the grafted Mo, with the molecule's proton passed on by an OH bonded to two Hf. In it Hf107 is bonded to O83, O96, O114, O85, O116, O109 and O121; O116 is bonded to H133, Hf91 and Hf107; Mo126 is bonded to O121, F128, F127, O132, O109, F131 and F130; O132 is bonded to H134, Mo126 and Hf100; H133 is bonded to O116. The surface has also rebuilt (Hf97–F131 and Hf100–O109 formed, and Hf100–F131 parted), which the value includes. It's the lower of the two in r²SCAN+rVV10, but in RPBE the product of the plain reaction energy lies lower.", "eV": {"r²SCAN+rVV10": 0.07, "HSE06-D3(BJ)": 0.19, "rev-vdW-DF2": 0.07, "RPBE": 0.54, "ωB97M-V": 0.1}, "agreement": "The slab's 4 methods with dispersion agree on the sign, and span 0.12 eV. RPBE, without dispersion, has the same sign as r²SCAN+rVV10."}, {"quantity": "reaction energy before anything leaves", "definition": "The energy of the path's end less that of the reactants apart.", "eV": {"r²SCAN+rVV10": -0.43, "HSE06-D3(BJ)": -0.43, "rev-vdW-DF2": -0.41, "RPBE": -0.06, "ωB97M-V": -0.35}, "agreement": "The slab's 4 methods with dispersion agree on the sign, and span 0.08 eV, or 19% of r²SCAN+rVV10's value. RPBE, without dispersion, has the same sign as r²SCAN+rVV10.", "zero_point_term_to_add_eV": {"r²SCAN+rVV10": 0.08}}, {"quantity": "desorption energy of what leaves", "definition": "The energy of the products apart less that of the path's end. It includes the surface's relaxation afterwards, and no barrier to it was searched for.", "eV": {"r²SCAN+rVV10": 0.71, "HSE06-D3(BJ)": 0.67, "rev-vdW-DF2": 0.66, "RPBE": 0.41, "ωB97M-V": 0.61}, "agreement": "The slab's 4 methods with dispersion agree on the sign, and span 0.10 eV, or 14% of r²SCAN+rVV10's value. RPBE, without dispersion, has the same sign as r²SCAN+rVV10.", "zero_point_term_to_add_eV": {"r²SCAN+rVV10": -0.09}}], "rate_constants": {"about": "log₁₀ of rates in s⁻¹ over one saddle at one site, by harmonic transition-state theory. Each takes its method's energies, and r²SCAN+rVV10's quantum vibrations of the atoms that the zero-point terms cover, with those under 50 cm⁻¹ raised to that. The spread is that of the methods with dispersion. It isn't the whole error, since tunnelling, other paths, anharmonic motion and the other atoms' entropy are left out. None is given where a barrier is too low for the theory, or from a molecule that the method binds by under 3kT. They haven't been checked against measurements, and aren't rates of growth or etching.", "tables": [{"of": "From the gas over the saddle. It's for a free site and an ideal gas at 1 Torr, and holds while adsorbed molecules mostly desorb again. None is given where they would mostly fill the site.", "rates": [{"celsius": 300, "log10_per_second": {"r²SCAN+rVV10": null, "HSE06-D3(BJ)": null, "rev-vdW-DF2": -3.0, "RPBE": -7.2, "ωB97M-V": null}}, {"celsius": 400, "log10_per_second": {"r²SCAN+rVV10": -2.1, "HSE06-D3(BJ)": -3.2, "rev-vdW-DF2": -2.3, "RPBE": -5.9, "ωB97M-V": -3.3}, "spread_in_decades": 1.2}]}, {"of": "From the adsorbed complex over the saddle. The molecule can desorb instead, so this doesn't rank gases by how readily they react.", "rates": [{"celsius": 100, "log10_per_second": {"r²SCAN+rVV10": -12.7, "HSE06-D3(BJ)": -13.7, "rev-vdW-DF2": -11.0, "RPBE": -11.0, "ωB97M-V": -13.4}, "spread_in_decades": 2.7}, {"celsius": 200, "log10_per_second": {"r²SCAN+rVV10": -7.3, "HSE06-D3(BJ)": -8.1, "rev-vdW-DF2": -6.0, "RPBE": -6.0, "ωB97M-V": -7.9}, "spread_in_decades": 2.1}, {"celsius": 300, "log10_per_second": {"r²SCAN+rVV10": -3.8, "HSE06-D3(BJ)": -4.5, "rev-vdW-DF2": -2.7, "RPBE": -2.7, "ωB97M-V": -4.3}, "spread_in_decades": 1.8}, {"celsius": 400, "log10_per_second": {"r²SCAN+rVV10": -1.3, "HSE06-D3(BJ)": -1.9, "rev-vdW-DF2": -0.4, "RPBE": -0.4, "ωB97M-V": -1.7}, "spread_in_decades": 1.5}]}, {"of": "Backwards from the path's end over the saddle. The molecule can desorb instead, so this doesn't rank gases by how readily they react.", "rates": [{"celsius": 100, "log10_per_second": {"r²SCAN+rVV10": 0.5, "HSE06-D3(BJ)": -1.6, "rev-vdW-DF2": 0.2, "RPBE": -1.6, "ωB97M-V": -0.8}, "spread_in_decades": 2.1}, {"celsius": 200, "log10_per_second": {"r²SCAN+rVV10": 2.9, "HSE06-D3(BJ)": 1.3, "rev-vdW-DF2": 2.7, "RPBE": 1.3, "ωB97M-V": 1.9}, "spread_in_decades": 1.6}, {"celsius": 300, "log10_per_second": {"r²SCAN+rVV10": 4.5, "HSE06-D3(BJ)": 3.2, "rev-vdW-DF2": 4.4, "RPBE": 3.2, "ωB97M-V": 3.7}, "spread_in_decades": 1.3}, {"celsius": 400, "log10_per_second": {"r²SCAN+rVV10": 5.6, "HSE06-D3(BJ)": 4.5, "rev-vdW-DF2": 5.5, "RPBE": 4.5, "ωB97M-V": 4.9}, "spread_in_decades": 1.1}]}]}, "notes": ["The search met a form of the surface 0.09 eV below the one that it began from, and energies count from the lower. A state that doesn't share that form may be too high by about as much.", "Where two minima follow each other on the path, the saddle between them wasn't located. They can differ in conformation or in bonding."], "states": {"about": "All of these are r²SCAN+rVV10's, unless a key names another method. An atom's number is its place in the cell, and a bonded neighbour is any atom within about 1.3 times the sum of the covalent radii, which at a saddle can be a mere contact. Energies count from the surface before the step, with any arriving gas far away. An imaginary wavenumber is from DFT's curvature along a direction that the optimiser's model gave, so its size is a lower limit. Stiff vibrations are the harmonic ones above 1300 cm⁻¹, of the atoms around the reacting bonds alone. A slab's gap and edges are those of the whole thin slab at its k-points, surface states and underside included, so they aren't the material's own. Where a molecule has no bound empty level, its LUMO is a state of its box. The dipole is the whole cell's, and is positive where its positive end is on top.", "in_order": [{"state": "the surface before the step", "is": "a minimum", "lengths_Å": {"Mo126–F127": 1.84}, "bonded_neighbours_Å": {"Mo126": "O121 1.66, O109 1.91, F127 1.84, F128 1.85, F130 2.14, F129 2.19, F131 2.25", "F127": "Mo126 1.84"}, "bader_charges_e": {"Mo126": 2.97, "F127": -0.58}, "gap_eV": {"r²SCAN+rVV10": 2.81, "HSE06-D3(BJ)": 3.89}, "band_edges_from_the_vacuum_eV": {"r²SCAN+rVV10": {"highest_filled": -7.45, "lowest_empty": -4.64}, "HSE06-D3(BJ)": {"highest_filled": -8.2, "lowest_empty": -4.31}}, "dipole_e_Å": -0.3}, {"state": "the arriving gas", "is": "a molecule of H₂O", "lengths_Å": {"O132–H133": 0.96}, "stiff_vibrations_per_cm": [1642, 3810, 3912], "bonded_neighbours_Å": {"O132": "H133 0.96, H134 0.96", "H133": "O132 0.96"}, "bader_charges_e": {"O132": -1.14, "H133": 0.57}, "homo_lumo_gap_eV": {"r²SCAN+rVV10": 7.22, "HSE06-D3(BJ)": 7.97}}, {"state": "the adsorbed complex", "is": "a minimum off the path, the lowest that was found with the gas whole, which may lie at another site", "energy_eV": -1.47, "lengths_Å": {"O132–H133": 0.96, "O132–Hf108": 2.22, "H134–O123": 1.51}, "stiff_vibrations_per_cm": [1636, 2464, 3802], "bonded_neighbours_Å": {"Hf108": "O95 2.06, O82 2.08, O87 2.13, O110 2.19, O113 2.19, O115 2.20, O132 2.22", "O123": "H125 0.96, Hf99 2.06", "O132": "H133 0.96, H134 1.04, Hf108 2.22", "H133": "O132 0.96", "H134": "O132 1.04"}, "bader_charges_e": {"Hf108": 2.76, "O123": -1.27, "O132": -1.23, "H133": 0.6, "H134": 0.66, "sum over the atoms from the gas": 0.02}, "gap_eV": {"r²SCAN+rVV10": 2.71, "HSE06-D3(BJ)": 3.8}, "dipole_e_Å": -0.21, "other_bonds_since_the_reactants": "Hf108–O132 formed, and Hf108–O123 parted"}, {"state": "the path's start", "is": "a minimum", "energy_eV": -0.15, "lengths_Å": {"H133–F127": 2.36, "Mo126–O132": 3.65, "O132–H133": 0.96, "Mo126–F127": 1.85}}, {"state": "intermediate 1", "is": "a minimum", "energy_eV": 0.04, "lengths_Å": {"H133–F127": 2.03, "Mo126–O132": 2.47, "O132–H133": 0.97, "Mo126–F127": 1.95}}, {"state": "the saddle", "is": "a saddle", "energy_eV": 0.45, "lengths_Å": {"H133–F127": 1.29, "Mo126–O132": 2.14, "O132–H133": 1.08, "Mo126–F127": 2.59}, "angles_deg": {"O132–H133–F127": 149, "Mo126–F127–H133": 66, "H133–O132–Mo126": 88, "F127–Mo126–O132": 57}, "imaginary_wavenumber_per_cm": 203, "stiff_vibrations_per_cm": [1546, 2031, 3780], "bonded_neighbours_Å": {"Mo126": "O121 1.66, O109 1.91, O132 2.14, F128 1.87, F129 2.05, F130 2.13, F131 2.24", "F127": "none", "O132": "H134 0.97, H133 1.08, Mo126 2.14", "H133": "O132 1.08"}, "bader_charges_e": {"Mo126": 2.92, "F127": -0.77, "O132": -1.15, "H133": 0.68}, "gap_eV": {"r²SCAN+rVV10": 2.65, "HSE06-D3(BJ)": 3.71}, "dipole_e_Å": 0.1}, {"state": "the path's end", "is": "a minimum", "energy_eV": -0.43, "lengths_Å": {"H133–F127": 0.98, "Mo126–O132": 1.95, "O132–H133": 1.47, "Mo126–F127": 3.87}, "stiff_vibrations_per_cm": [2811, 3771], "bonded_neighbours_Å": {"Mo126": "O121 1.66, O109 1.91, O132 1.95, F128 1.87, F129 2.09, F130 2.09, F131 2.27", "F127": "H133 0.98", "O132": "H134 0.97, Mo126 1.95", "H133": "F127 0.98"}, "bader_charges_e": {"Mo126": 2.93, "F127": -0.78, "O132": -1.11, "H133": 0.73}, "gap_eV": {"r²SCAN+rVV10": 2.68, "HSE06-D3(BJ)": 3.76}, "dipole_e_Å": -0.1}, {"state": "the surface after the step", "is": "a minimum", "lengths_Å": {"Mo126–O132": 1.89}, "stiff_vibrations_per_cm": [3776], "bonded_neighbours_Å": {"Mo126": "O121 1.67, O132 1.89, O109 1.92, F128 1.86, F130 2.13, F129 2.17, F131 2.28", "O132": "H134 0.97, Mo126 1.89"}, "bader_charges_e": {"Mo126": 2.91, "O132": -1.05}, "gap_eV": {"r²SCAN+rVV10": 2.91, "HSE06-D3(BJ)": 3.99}, "band_edges_from_the_vacuum_eV": {"r²SCAN+rVV10": {"highest_filled": -7.15, "lowest_empty": -4.24}, "HSE06-D3(BJ)": {"highest_filled": -7.9, "lowest_empty": -3.9}}, "dipole_e_Å": -0.09}, {"state": "the leaving gas", "is": "a molecule of HF", "lengths_Å": {"H133–F127": 0.92}, "stiff_vibrations_per_cm": [4095], "bonded_neighbours_Å": {"F127": "H133 0.92", "H133": "F127 0.92"}, "bader_charges_e": {"F127": -0.72, "H133": 0.72}, "homo_lumo_gap_eV": {"r²SCAN+rVV10": 9.74, "HSE06-D3(BJ)": 10.74}}]}, "structures": {"about": "Positions in Å of the reacting groups and the atoms that hold them, with the vacuum along +z. The slab is periodic in its plane, so two bonded atoms may be printed a cell apart. The minima and saddles are r²SCAN+rVV10's.", "the path's start": "O109 -1.84 9.39 15.82; O121 -3.03 10.38 18.27; Mo126 -2.02 9.19 17.71; F127 -0.54 9.09 18.81; F128 -2.68 7.82 18.78; F129 -0.79 10.94 17.30; F130 -3.78 8.50 16.72; F131 -1.04 7.34 16.89; O132 -2.18 9.36 21.35; H133 -1.27 9.27 21.04; H134 -2.62 8.60 20.96", "the saddle": "O109 -1.80 9.43 15.82; O121 -3.18 10.41 18.07; Mo126 -2.02 9.28 17.71; F127 0.47 8.69 18.08; F128 -2.57 7.96 18.91; F129 -0.79 10.88 17.38; F130 -3.70 8.43 16.73; F131 -1.31 7.33 16.89; O132 -0.97 9.74 19.52; H133 -0.08 9.30 19.07; H134 -1.29 9.12 20.19", "the path's end": "O109 -1.88 9.44 15.82; O121 -3.12 10.45 18.24; Mo126 -2.11 9.23 17.71; F127 1.69 8.94 18.39; F128 -2.78 7.87 18.80; F129 -0.76 10.80 17.38; F130 -3.80 8.50 16.72; F131 -1.09 7.39 16.89; O132 -0.68 9.05 19.03; H133 0.75 9.00 18.69; H134 -0.89 8.30 19.60"}, "notes_on_the_results": {"doubts": ["The path's start lies 1.32 eV above the adsorbed complex. No path up to it was converged, so a higher saddle may lie there. Or a much easier way may start from that complex.", "In the adsorbed complex, from which the barrier counts, the gas is bonded to Hf108 and not to the reacting site. It binds there by 1.47 eV in r²SCAN+rVV10, so much of that value may be its release, and not the reaction's own barrier."]}, "run_times": ["search for the lowest product with the learned potential PET-MAD and D3(BJ), 2 runs (133 to 134 atoms): 330 to 700 s each on 16 vCPUs (AMD EPYC).", "first guesses at the step's saddles with the learned potential PET-MAD and D3(BJ), 2 runs (133 to 134 atoms): 442 to 458 s each on 16 vCPUs (AMD EPYC, Intel Xeon).", "relaxations with a learned potential, and not DFT, 3 runs (131 to 134 atoms): 38 to 56 s each on one shared H100.", "checks of the proposed structures with the learned potential PET-MAD and D3(BJ), 3 runs (133 to 134 atoms): 39 to 248 s each on 8 vCPUs (AMD EPYC, Intel Xeon).", "r²SCAN+rVV10 relaxation in our DFT code, with the learned potential PET-MAD choosing the steps, 15 runs (126 to 134 atoms): 52 to 198 s each on 16 vCPUs (AMD EPYC, Intel Xeon).", "r²SCAN+rVV10 single point in our DFT code, with a search for lower electronic states, 19 runs (126 to 134 atoms): 117 to 336 s each on 16 vCPUs (AMD EPYC).", "r²SCAN+rVV10 relaxation of a molecule in our DFT code, with the learned potential PET-MAD choosing the steps, 3 runs (2 to 7 atoms): 13 to 20 s each on 8 vCPUs (AMD EPYC).", "r²SCAN+rVV10 single point of a molecule in our DFT code, with a search for lower electronic states, 3 runs (2 to 7 atoms): 15 to 27 s each on 8 vCPUs (AMD EPYC).", "search for the step's paths with the learned potential PET-MAD and D3(BJ) (134 atoms): 10,555 s on 16 vCPUs (AMD EPYC).", "searches for saddles and their ends with a learned potential, and not DFT, 3 runs (134 atoms): 45 to 897 s each on one shared H100.", "turning groups about their bonds, with no energies: 3 s on 4 vCPUs (AMD EPYC).", "r²SCAN+rVV10 search for saddles and their ends in our DFT code, with the learned potential PET-MAD choosing the steps (134 atoms): 1,457 s on 16 vCPUs (AMD EPYC).", "rev-vdW-DF2 single point in our DFT code, with a search for lower electronic states, 2 runs (131 to 132 atoms): 61 to 82 s each on 16 vCPUs (AMD EPYC).", "RPBE single point in our DFT code, with a search for lower electronic states, 2 runs (131 to 132 atoms): 60 to 67 s each on 16 vCPUs (AMD EPYC).", "HSE06-D3(BJ) single point in our DFT code, with a search for lower electronic states (132 atoms): 25 s on one H200.", "ωB97M-V single point in our DFT code, with a search for lower electronic states, 2 runs (131 to 132 atoms): 50 to 53 s each on one H200.", "rev-vdW-DF2 single point of a molecule in our DFT code, with a search for lower electronic states, 2 runs (2 to 3 atoms): 11 to 21 s each on 8 vCPUs (AMD EPYC).", "RPBE single point of a molecule in our DFT code, with a search for lower electronic states, 2 runs (2 to 3 atoms): 7 to 11 s each on 8 vCPUs (AMD EPYC).", "HSE06-D3(BJ) single point of a molecule in our DFT code, with a search for lower electronic states, 2 runs (2 to 3 atoms): 20 to 35 s each on 8 vCPUs (AMD EPYC, Intel Xeon).", "ωB97M-V single point of a molecule in our DFT code, with a search for lower electronic states, 2 runs (2 to 3 atoms): 49 to 94 s each on 8 vCPUs (AMD EPYC, Intel Xeon).", "HSE06-D3(BJ) single point in our DFT code, with a search for lower electronic states (131 atoms): 23 s on one H100.", "rev-vdW-DF2 single points on 4 structures in our DFT code, with a search for lower electronic states (134 atoms): 296 s on 16 vCPUs (AMD EPYC).", "RPBE single points on 4 structures in our DFT code, with a search for lower electronic states (134 atoms): 208 s on 16 vCPUs (AMD EPYC).", "HSE06-D3(BJ) single points on 4 structures in our DFT code, with a search for lower electronic states (134 atoms): 81 s on one H200.", "ωB97M-V single points on 4 structures in our DFT code, with a search for lower electronic states (134 atoms): 207 s on one H200.", "r²SCAN+rVV10 force constants by finite differences in our DFT code, 5 runs (131 to 134 atoms): 222 to 641 s each on 16 vCPUs (AMD EPYC).", "r²SCAN+rVV10 force constants by finite differences in our DFT code, 2 runs (2 to 3 atoms): 29 to 71 s each on 8 vCPUs (AMD EPYC)."]}